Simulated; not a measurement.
{"formula": "Eu2PdAuIn4", "space_group": "Amm2", "property": "relaxed structure and formation energy", "method": {"name": "r²SCAN", "program": "our DFT code", "known_error": "On alloys and other crystals with few anions or none in our tests, it missed measured formation enthalpies by 0.05 eV per atom and volumes by 1.5% on average. Its competing phases and elements may have used any of our builds. Put on one zero, their energies agreed within 0.13 meV per atom in nine of ten, but about one magnetic run in fifty ended in another state."}, "notes": ["A learned potential took the relaxation's first steps, and DFT finished it. No distortion of lower symmetry was looked for, except any that an order of spins or orbitals brings, so the crystal may be unstable against one.", "The values with spin–orbit coupling rest on a further run, with no atom moved and the spins started along c. All the others leave it out. In our tests on six compounds, our DFT code and VASP differed by 0.01 eV per atom on average in the coupling's effect on the formation energy.", "The hull is built from a list of measured and predicted phases of these elements, in the same method. Most of those were relaxed by a learned potential and then loosely by DFT, which in a few left the potential's cell as it was.", "In our tests the cohesive energies of 22 transition metals missed by 0.4 eV per atom on average, and a compound carries its elements' errors in proportion.", "The states at the Fermi level are averaged over about 0.1 eV.", "A label such as Eu1 counts that element's sites, in the structure's order.", "Our list of phases has no other structure of this formula, so none was compared.", "r²SCAN puts Eu's filled 4f levels too high, which narrows the gap of a compound of divalent Eu or closes it, and its volume can be 5% too small.", "r²SCAN can choose the wrong magnetic order in a metal."], "caution": "Some of these results are doubtful; see the notes after them.", "structure": {"cell": {"a": 7.71, "b": 4.595, "c": 10.894}, "sites": [["Eu", "2a", 0, 0, 0], ["Eu", "2b", 0.5, 0, 0.1396], ["Pd", "2a", 0, 0, 0.2817], ["Au", "2b", 0.5, 0, 0.853], ["In", "4c", 0.1938, 0, 0.7097], ["In", "4c", 0.2982, 0, 0.4263]], "relaxed_in": "r²SCAN", "before_relaxation": {"source": "a calculated one from the Open Quantum Materials Database", "space_group": "Amm2", "cell": {"a": 7.877, "b": 4.608, "c": 10.68}, "sites": [["Eu", "2a", 0, 0, 0], ["Eu", "2b", 0.5, 0, 0.1439], ["Pd", "2a", 0, 0, 0.2835], ["Au", "2b", 0.5, 0, 0.8552], ["In", "4c", 0.1937, 0, 0.7105], ["In", "4c", 0.2974, 0, 0.4296]]}}, "values": {"formation_energy_eV_per_atom": -0.686, "energy_above_hull_meV_per_atom": 3, "cohesive_energy_eV_per_atom": 3.37, "band_gap_eV": 0.0, "states_at_fermi_level_per_eV_per_atom": 0.62, "unenhanced_sommerfeld_coefficient_mJ_per_K2_per_mol_of_atoms": 1.47, "density_g_per_cm3": 9.18, "volume_Å3_per_atom": 24.12, "magnetic_order": "ferromagnetic", "kind_of_order_is_decided_in_this_method": true, "net_moment_μB_per_formula_unit": 14.35, "formation_energy_with_spin_orbit_eV_per_atom": -0.697, "band_gap_with_spin_orbit_eV": 0.0, "states_at_fermi_level_with_spin_orbit_per_eV_per_atom": 0.84, "dimensions_of_bonding": 3, "is_polar": true, "nearest_neighbours_Å": {"Pd–In": 2.79, "Au–In": 2.83, "Eu–Pd": 3.07, "Eu–Au": 3.12}, "neighbours": {"Eu1": "3 Pd (1 at 3.07 and 2 at 3.31 Å) and 10 In (4 at 3.35, 2 at 3.50 and 4 at 3.57 Å)", "Eu2": "3 Au (1 at 3.12 and 2 at 3.27 Å) and 10 In (4 at 3.38, 2 at 3.49 and 4 at 3.62 Å)", "Pd": "6 In (2 at 2.79 and 4 at 2.85 Å) and 3 Eu (1 at 3.07 and 2 at 3.31 Å)", "Au": "6 In (2 at 2.83 and 4 at 2.89 Å) and 3 Eu (1 at 3.12 and 2 at 3.27 Å)", "In1": "1 Au at 2.83 Å, 2 Pd at 2.85 Å, 4 In (1 at 2.99, 1 at 3.19 and 2 at 3.39 Å) and 5 Eu (2 at 3.38, 1 at 3.50 and 2 at 3.57 Å)", "In2": "1 Pd at 2.79 Å, 2 Au at 2.89 Å, 4 In (1 at 3.11, 1 at 3.19 and 2 at 3.39 Å) and 5 Eu (2 at 3.35, 1 at 3.49 and 2 at 3.62 Å)"}, "lowest_mixture_of_other_formulas": [{"formula": "EuAuIn2", "space_group": "Cmcm", "share_of_atoms": 0.5, "formation_energy_eV_per_atom": -0.654, "structure_is_from": "the Materials Project"}, {"formula": "EuPdIn2", "space_group": "Cmcm", "share_of_atoms": 0.5, "formation_energy_eV_per_atom": -0.724, "structure_is_from": "the Materials Project"}], "energy_above_that_mixture_meV_per_atom": 3}, "notes_on_the_results": {"notes": ["The formation energy is relative to distorted bcc Eu (antiferromagnetic in r²SCAN), fcc Pd (ferromagnetic in r²SCAN, unlike the real metal; the moments lower that metal by about 10 meV per Pd atom), fcc Au and tetragonal In.", "Spin–orbit coupling's change in the states at the Fermi level is so large that it may come from a sharp peak in the density of states, and is then unreliable."]}, "run_times": {"relaxation_and_ground_state": ["The learned potential PET-OMat, first guess at the structure, which DFT may not use (8 atoms): 11 s on 4 vCPUs (AMD EPYC).", "Our DFT code, r²SCAN single point, 4 runs (8 atoms, spin-polarised): from 21 s (256 k-points, light settings) to 30 s (192 k-points, light settings) on 4 vCPUs, summing to 1.7 min.", "Our DFT code, r²SCAN single point, 14 runs (spin-polarised): from 13 s (16 atoms, 96 k-points, light settings) to 3.8 min (32 atoms, 144 k-points) on 16 vCPUs, summing to 16 min.", "Our DFT code, r²SCAN relaxation (8 atoms, 240 k-points, spin-polarised, 5 steps): 36 s on 16 vCPUs (Intel Xeon).", "Our DFT code, r²SCAN single point with band energies (8 atoms, 576 k-points, bands at 217 k-points, spin-polarised): 2.2 min on 16 vCPUs (Intel Xeon).", "Our DFT code, r²SCAN single point with density of states (8 atoms, 108 k-points, 864-point k-mesh for the density of states, spin-polarised): 34 s on 16 vCPUs (Intel Xeon).", "Our DFT code, r²SCAN+SOC single point with density of states (8 atoms, 108 k-points, 864-point k-mesh for the density of states): 72 s on 16 vCPUs (Intel Xeon).", "Together these used 5.5 vCPU-hours."]}}